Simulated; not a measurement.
{"series": "HfO2 with n Al on cation sites and n H on anion sites, in a cell of 32 formula units, stress-free", "what_changes": "the number n", "about": "These values are gathered from the members' own records, and the series may have further members that aren't given here. A pair of members is compared in the methods that have both. The methods disagree on it if two put it in opposite orders, each by more than any stated margin, and it's otherwise too close to tell if one is within that margin. Signs are counted likewise. A percentage is null where the mean size is within the margin. Agreement between methods doesn't show that they're right.", "quantities": [{"quantity": "the monoclinic (P2₁/c) phase's energy over the polar phase's, in meV per formula unit", "methods_and_checks": ["DFT, from structures that the learned potential PET-MAD proposed. Each semilocal functional has its own relaxations, and any other method is a single point on those of r²SCAN+rVV10. The nearest checks against measurements follow, for r²SCAN+rVV10. The tetragonal phase's energy over the monoclinic's at 0 K, against the heats of that change in hot HfO2 and ZrO2: 28% too high on 2 values (mark 30%); the change is 98% off. This missed our marks. Whether the dopants with which one lab found a high remanent polarisation (Y, La, Sr, Ba, Nd, Sm and Er) favour polar over monoclinic HfO2, at 6.25%, more than those with a low one (Al, Ga, In, Mg, Co and Ni): 42 of 42 pairs go the right way. This met our marks. The order within either group wasn't tested. Which way HfO2's phases move with more Y, Sr, Ba, Mg or Ce, against experiment: 5 of 6 go the right way. This met our marks. The wrong one is Mg's."], "members": [{"member": "n = 0 (Hf32O64)", "r²SCAN+rVV10": -44.2, "r²SCAN": -61.7, "PBEsol": -60.8, "LDA": -49.6, "HSE06": -69.3, "RPA@r²SCAN": -45.1}, {"member": "n = 1 (Hf31AlO63H)", "r²SCAN+rVV10": -38.0, "r²SCAN": -56.7, "PBEsol": -54.8, "LDA": -43.4, "HSE06": -66.7}, {"member": "n = 2 (Hf30Al2O62H2)", "r²SCAN+rVV10": -31.5, "r²SCAN": -49.0, "PBEsol": -48.6, "LDA": -38.4, "HSE06": -60.3}], "agreement": {"margin": 2.0, "all methods": {"on_each_member's_sign": {"agree": 3, "disagree": 0}, "on_each_pair's_order": {"agree": 3, "disagree": 0}}, "r²SCAN against r²SCAN+rVV10": {"on_each_member's_sign": {"agree": 3, "disagree": 0}, "on_each_pair's_order": {"agree": 3, "disagree": 0}, "mean_difference": -17.9, "mean_absolute_difference_as_percent_of_the_mean_size": 47.2, "mean_absolute_difference_in_changes_between_members_as_percent_of_their_mean_size": 9.4}, "PBEsol against r²SCAN+rVV10": {"on_each_member's_sign": {"agree": 3, "disagree": 0}, "on_each_pair's_order": {"agree": 3, "disagree": 0}, "mean_difference": -16.8, "mean_absolute_difference_as_percent_of_the_mean_size": 44.4, "mean_absolute_difference_in_changes_between_members_as_percent_of_their_mean_size": 3.9}, "LDA against r²SCAN+rVV10": {"on_each_member's_sign": {"agree": 3, "disagree": 0}, "on_each_pair's_order": {"agree": 3, "disagree": 0}, "mean_difference": -5.9, "mean_absolute_difference_as_percent_of_the_mean_size": 15.6, "mean_absolute_difference_in_changes_between_members_as_percent_of_their_mean_size": 11.8}, "HSE06 against r²SCAN+rVV10": {"on_each_member's_sign": {"agree": 3, "disagree": 0}, "on_each_pair's_order": {"agree": 3, "disagree": 0}, "mean_difference": -27.5, "mean_absolute_difference_as_percent_of_the_mean_size": 72.6, "mean_absolute_difference_in_changes_between_members_as_percent_of_their_mean_size": 29.1}}}, {"quantity": "the tetragonal (P4₂/nmc) phase's energy over the polar phase's, in meV per formula unit", "methods_and_checks": ["DFT, from structures that the learned potential PET-MAD proposed. Each semilocal functional has its own relaxations, and any other method is a single point on those of r²SCAN+rVV10. The nearest checks against measurements follow, for r²SCAN+rVV10. The tetragonal phase's energy over the monoclinic's at 0 K, against the heats of that change in hot HfO2 and ZrO2: 28% too high on 2 values (mark 30%); the change is 98% off. This missed our marks. Whether the dopants with which one lab found a high remanent polarisation (Y, La, Sr, Ba, Nd, Sm and Er) favour polar over monoclinic HfO2, at 6.25%, more than those with a low one (Al, Ga, In, Mg, Co and Ni): 42 of 42 pairs go the right way. This met our marks. The order within either group wasn't tested. Which way HfO2's phases move with more Y, Sr, Ba, Mg or Ce, against experiment: 5 of 6 go the right way. This met our marks. The wrong one is Mg's."], "members": [{"member": "n = 0 (Hf32O64)", "r²SCAN+rVV10": 81.3, "r²SCAN": 82.7, "PBEsol": 75.3, "LDA": 68.3, "HSE06": 77.2, "RPA@r²SCAN": 74.4}, {"member": "n = 1 (Hf31AlO63H)", "note": "Its own record lists a doubt. The cell that is listed as tetragonal is so only on average. It has distorted with the cell's own period, and only 45% of the Hf and Zr that could have eight bonds keep them. An undistorted tetragonal phase would lie higher.", "r²SCAN+rVV10": 58.8, "r²SCAN": 54.4, "PBEsol": 52.6, "LDA": 53.2, "HSE06": 48.2}, {"member": "n = 2 (Hf30Al2O62H2)", "note": "Its own record lists a doubt. Of the Hf and Zr that could have eight bonds in the tetragonal cell, fewer keep them in r²SCAN (47%) than in r²SCAN+rVV10 (77%). So that cell has distorted there, and part of the difference between the functionals is one of structure.", "r²SCAN+rVV10": 45.5, "PBEsol": 42.6, "LDA": 37.4, "HSE06": 39.1}]}, {"quantity": "the polar phase's gap, in eV", "methods_and_checks": ["DFT, from structures that the learned potential PET-MAD proposed. Each semilocal functional has its own relaxations, and any other method is a single point on those of r²SCAN+rVV10. The gap counts a defect's level. The nearest checks against measurements follow. The HSE06 gap, against a film of Hf0.5Zr0.5O2: 6% too high on 1 value (mark 10%). This met our marks."], "members": [{"member": "n = 0 (Hf32O64)", "r²SCAN+rVV10": 4.98, "r²SCAN": 4.98, "PBEsol": 4.38, "LDA": 4.37, "HSE06": 6.14, "G₀W₀@r²SCAN": 6.47}, {"member": "n = 1 (Hf31AlO63H)", "r²SCAN+rVV10": 4.73, "r²SCAN": 4.73, "PBEsol": 4.17, "LDA": 4.16, "HSE06": 5.88}, {"member": "n = 2 (Hf30Al2O62H2)", "r²SCAN+rVV10": 4.69, "r²SCAN": 4.69, "PBEsol": 4.13, "LDA": 4.13, "HSE06": 5.83}], "agreement": {"margin": 0.03, "all methods": {"on_each_member's_sign": {"agree": 3, "disagree": 0}, "on_each_pair's_order": {"agree": 2, "disagree": 0, "too_close_to_tell": 1}}, "r²SCAN against r²SCAN+rVV10": {"on_each_member's_sign": {"agree": 3, "disagree": 0}, "on_each_pair's_order": {"agree": 3, "disagree": 0}, "mean_difference": 0.0, "mean_absolute_difference_as_percent_of_the_mean_size": 0.0, "mean_absolute_difference_in_changes_between_members_as_percent_of_their_mean_size": 0.0}, "PBEsol against r²SCAN+rVV10": {"on_each_member's_sign": {"agree": 3, "disagree": 0}, "on_each_pair's_order": {"agree": 3, "disagree": 0}, "mean_difference": -0.573, "mean_absolute_difference_as_percent_of_the_mean_size": 11.9, "mean_absolute_difference_in_changes_between_members_as_percent_of_their_mean_size": 13.8}, "LDA against r²SCAN+rVV10": {"on_each_member's_sign": {"agree": 3, "disagree": 0}, "on_each_pair's_order": {"agree": 2, "disagree": 0, "too_close_to_tell": 1}, "mean_difference": -0.58, "mean_absolute_difference_as_percent_of_the_mean_size": 12.1, "mean_absolute_difference_in_changes_between_members_as_percent_of_their_mean_size": 17.2}, "HSE06 against r²SCAN+rVV10": {"on_each_member's_sign": {"agree": 3, "disagree": 0}, "on_each_pair's_order": {"agree": 3, "disagree": 0}, "mean_difference": 1.15, "mean_absolute_difference_as_percent_of_the_mean_size": 24.0, "mean_absolute_difference_in_changes_between_members_as_percent_of_their_mean_size": 6.9}}}, {"quantity": "the barrier to uniform reversal by the tetragonal structure, in meV per formula unit", "methods_and_checks": ["DFT, from structures that the learned potential PET-MAD proposed. Each semilocal functional has its own relaxations, and any other method is a single point on those of r²SCAN+rVV10. A barrier is its top over the starting state, so it leaves out the larger climb from any lower structure on the way. Barriers have no measured values. The nearest checks against measurements follow, for r²SCAN+rVV10. The steepest slope of a uniform reversal's energy against its polarisation, on the route where it's least, against the coercive fields along c of (111) HfO2 films with Ce, Y or Zr: 7.7 times as large on 5 values (mark 50%). This missed our marks. Films switch by nuclei and moving walls."], "members": [{"member": "n = 0 (Hf32O64)", "r²SCAN+rVV10": 85.6, "r²SCAN": 84.6, "PBEsol": 79.8, "LDA": 78.9, "HSE06": 80.2, "RPA@r²SCAN": 83.9}, {"member": "n = 1 (Hf31AlO63H)", "r²SCAN+rVV10": 79.0, "r²SCAN": 74.3, "PBEsol": 74.8, "LDA": 77.4, "HSE06": 69.8}, {"member": "n = 2 (Hf30Al2O62H2)", "r²SCAN+rVV10": 72.9, "r²SCAN": 67.7, "PBEsol": 69.3, "LDA": 72.4, "HSE06": 63.3}], "agreement": {"margin": 2.0, "all methods": {"on_each_member's_sign": {"agree": 3, "disagree": 0}, "on_each_pair's_order": {"agree": 2, "disagree": 0, "too_close_to_tell": 1}}, "r²SCAN against r²SCAN+rVV10": {"on_each_member's_sign": {"agree": 3, "disagree": 0}, "on_each_pair's_order": {"agree": 3, "disagree": 0}, "mean_difference": -3.63, "mean_absolute_difference_as_percent_of_the_mean_size": 4.6, "mean_absolute_difference_in_changes_between_members_as_percent_of_their_mean_size": 33.1}, "PBEsol against r²SCAN+rVV10": {"on_each_member's_sign": {"agree": 3, "disagree": 0}, "on_each_pair's_order": {"agree": 3, "disagree": 0}, "mean_difference": -4.53, "mean_absolute_difference_as_percent_of_the_mean_size": 5.7, "mean_absolute_difference_in_changes_between_members_as_percent_of_their_mean_size": 17.3}, "LDA against r²SCAN+rVV10": {"on_each_member's_sign": {"agree": 3, "disagree": 0}, "on_each_pair's_order": {"agree": 2, "disagree": 0, "too_close_to_tell": 1}, "mean_difference": -2.93, "mean_absolute_difference_as_percent_of_the_mean_size": 3.7, "mean_absolute_difference_in_changes_between_members_as_percent_of_their_mean_size": 48.8}, "HSE06 against r²SCAN+rVV10": {"on_each_member's_sign": {"agree": 3, "disagree": 0}, "on_each_pair's_order": {"agree": 3, "disagree": 0}, "mean_difference": -8.07, "mean_absolute_difference_as_percent_of_the_mean_size": 10.2, "mean_absolute_difference_in_changes_between_members_as_percent_of_their_mean_size": 33.1}}}, {"quantity": "the barrier to uniform reversal across the cation planes, in meV per formula unit", "methods_and_checks": ["DFT, from structures that the learned potential PET-MAD proposed. Each semilocal functional has its own relaxations, and any other method is a single point on those of r²SCAN+rVV10. A barrier is its top over the starting state, so it leaves out the larger climb from any lower structure on the way. Barriers have no measured values. The nearest checks against measurements follow, for r²SCAN+rVV10. The steepest slope of a uniform reversal's energy against its polarisation, on the route where it's least, against the coercive fields along c of (111) HfO2 films with Ce, Y or Zr: 7.7 times as large on 5 values (mark 50%). This missed our marks. Films switch by nuclei and moving walls."], "members": [{"member": "n = 0 (Hf32O64)", "r²SCAN+rVV10": 167.7, "r²SCAN": 182.0, "PBEsol": 170.5, "LDA": 166.2, "HSE06": 200.1, "RPA@r²SCAN": 180.2}, {"member": "n = 1 (Hf31AlO63H)", "r²SCAN+rVV10": 164.1, "r²SCAN": 176.1, "PBEsol": 161.2, "LDA": 155.5, "HSE06": 193.6}, {"member": "n = 2 (Hf30Al2O62H2)", "r²SCAN+rVV10": 169.6, "r²SCAN": 184.5, "PBEsol": 165.7, "LDA": 157.6, "HSE06": 198.1}], "agreement": {"margin": 2.0, "all methods": {"on_each_member's_sign": {"agree": 3, "disagree": 0}, "on_each_pair's_order": {"agree": 2, "disagree": 1}}, "r²SCAN against r²SCAN+rVV10": {"on_each_member's_sign": {"agree": 3, "disagree": 0}, "on_each_pair's_order": {"agree": 2, "disagree": 0, "too_close_to_tell": 1}, "mean_difference": 13.7, "mean_absolute_difference_as_percent_of_the_mean_size": 8.2, "mean_absolute_difference_in_changes_between_members_as_percent_of_their_mean_size": 52.7}, "PBEsol against r²SCAN+rVV10": {"on_each_member's_sign": {"agree": 3, "disagree": 0}, "on_each_pair's_order": {"agree": 2, "disagree": 0, "too_close_to_tell": 1}, "mean_difference": -1.33, "mean_absolute_difference_as_percent_of_the_mean_size": 1.9, "mean_absolute_difference_in_changes_between_members_as_percent_of_their_mean_size": 121.8}, "LDA against r²SCAN+rVV10": {"on_each_member's_sign": {"agree": 3, "disagree": 0}, "on_each_pair's_order": {"agree": 2, "disagree": 0, "too_close_to_tell": 1}, "mean_difference": -7.37, "mean_absolute_difference_as_percent_of_the_mean_size": 4.4, "mean_absolute_difference_in_changes_between_members_as_percent_of_their_mean_size": 190.9}, "HSE06 against r²SCAN+rVV10": {"on_each_member's_sign": {"agree": 3, "disagree": 0}, "on_each_pair's_order": {"agree": 2, "disagree": 0, "too_close_to_tell": 1}, "mean_difference": 30.1, "mean_absolute_difference_as_percent_of_the_mean_size": 18.0, "mean_absolute_difference_in_changes_between_members_as_percent_of_their_mean_size": 70.9}}}, {"quantity": "the barrier on the lowest free path found, in meV per formula unit", "methods_and_checks": ["DFT, from structures that the learned potential PET-MAD proposed. Each semilocal functional has its own relaxations, and any other method is a single point on those of r²SCAN+rVV10. A barrier is its top over the starting state, so it leaves out the larger climb from any lower structure on the way. On a free path the rows of atoms needn't reverse in step, so its barrier depends on the cell's size. The main method is r²SCAN+rVV10. The other methods have only the saddle that is highest in the main one. Barriers have no measured values. The nearest checks against measurements follow, for r²SCAN+rVV10. The steepest slope of a uniform reversal's energy against its polarisation, on the route where it's least, against the coercive fields along c of (111) HfO2 films with Ce, Y or Zr: 7.7 times as large on 5 values (mark 50%). This missed our marks. Films switch by nuclei and moving walls."], "members": [{"member": "n = 0 (Hf32O64)", "r²SCAN": 65.4, "PBEsol": 60.0, "LDA": 59.7}, {"member": "n = 1 (Hf31AlO63H)", "r²SCAN+rVV10": 67.6, "r²SCAN": 65.4, "PBEsol": 63.4, "LDA": 62.7}, {"member": "n = 2 (Hf30Al2O62H2)", "r²SCAN+rVV10": 63.5, "r²SCAN": 58.8, "PBEsol": 58.8, "LDA": 60.6, "HSE06": 54.6}]}, {"quantity": "the polarisation that reverses by the tetragonal structure, in μC/cm²", "methods_and_checks": ["DFT, from structures that the learned potential PET-MAD proposed. Each semilocal functional has its own relaxations, and any other method is a single point on those of r²SCAN+rVV10. The nearest checks against measurements follow, for r²SCAN+rVV10. The polarisation by the tetragonal route, against spontaneous ones inferred from Y-doped HfO2 films: 12% off on 3 values (mark 20%). This met our marks. That polarisation, against √3 times the remanent one of (111) HfO2 films with Ce, Y or Zr: 2.1 times as large on 5 values (mark 20%); the changes are 46% off; 2 of 2 go the right way. This missed our marks. A remanent value counts only the part of a film that is polar and switches."], "members": [{"member": "n = 0 (Hf32O64)", "r²SCAN+rVV10": 53.9, "r²SCAN": 52.2, "PBEsol": 54.4, "LDA": 56.9}, {"member": "n = 1 (Hf31AlO63H)", "r²SCAN+rVV10": 51.9, "r²SCAN": 49.8, "PBEsol": 52.4, "LDA": 55.2}, {"member": "n = 2 (Hf30Al2O62H2)", "r²SCAN+rVV10": 49.4, "r²SCAN": 47.1, "PBEsol": 50.1, "LDA": 53.1}], "agreement": {"margin": 0.3, "all methods": {"on_each_member's_sign": {"agree": 3, "disagree": 0}, "on_each_pair's_order": {"agree": 3, "disagree": 0}}, "r²SCAN against r²SCAN+rVV10": {"on_each_member's_sign": {"agree": 3, "disagree": 0}, "on_each_pair's_order": {"agree": 3, "disagree": 0}, "mean_difference": -2.03, "mean_absolute_difference_as_percent_of_the_mean_size": 3.9, "mean_absolute_difference_in_changes_between_members_as_percent_of_their_mean_size": 13.3}, "PBEsol against r²SCAN+rVV10": {"on_each_member's_sign": {"agree": 3, "disagree": 0}, "on_each_pair's_order": {"agree": 3, "disagree": 0}, "mean_difference": 0.567, "mean_absolute_difference_as_percent_of_the_mean_size": 1.1, "mean_absolute_difference_in_changes_between_members_as_percent_of_their_mean_size": 4.4}, "LDA against r²SCAN+rVV10": {"on_each_member's_sign": {"agree": 3, "disagree": 0}, "on_each_pair's_order": {"agree": 3, "disagree": 0}, "mean_difference": 3.33, "mean_absolute_difference_as_percent_of_the_mean_size": 6.4, "mean_absolute_difference_in_changes_between_members_as_percent_of_their_mean_size": 15.6}}}, {"quantity": "the polarisation that reverses across the cation planes, in μC/cm²", "methods_and_checks": ["DFT, from structures that the learned potential PET-MAD proposed. Each semilocal functional has its own relaxations, and any other method is a single point on those of r²SCAN+rVV10. The nearest checks against measurements follow, for r²SCAN+rVV10. The polarisation by the tetragonal route, against spontaneous ones inferred from Y-doped HfO2 films: 12% off on 3 values (mark 20%). This met our marks. That polarisation, against √3 times the remanent one of (111) HfO2 films with Ce, Y or Zr: 2.1 times as large on 5 values (mark 20%); the changes are 46% off; 2 of 2 go the right way. This missed our marks. A remanent value counts only the part of a film that is polar and switches."], "members": [{"member": "n = 0 (Hf32O64)", "r²SCAN+rVV10": 68.2, "r²SCAN": 69.3, "PBEsol": 67.7, "LDA": 67.4}, {"member": "n = 1 (Hf31AlO63H)", "r²SCAN+rVV10": 70.6, "r²SCAN": 72.2, "PBEsol": 70.2, "LDA": 69.5}, {"member": "n = 2 (Hf30Al2O62H2)", "r²SCAN+rVV10": 73.9, "r²SCAN": 76.0, "PBEsol": 73.3, "LDA": 72.2}], "agreement": {"margin": 0.3, "all methods": {"on_each_member's_sign": {"agree": 3, "disagree": 0}, "on_each_pair's_order": {"agree": 3, "disagree": 0}}, "r²SCAN against r²SCAN+rVV10": {"on_each_member's_sign": {"agree": 3, "disagree": 0}, "on_each_pair's_order": {"agree": 3, "disagree": 0}, "mean_difference": 1.6, "mean_absolute_difference_as_percent_of_the_mean_size": 2.3, "mean_absolute_difference_in_changes_between_members_as_percent_of_their_mean_size": 17.5}, "PBEsol against r²SCAN+rVV10": {"on_each_member's_sign": {"agree": 3, "disagree": 0}, "on_each_pair's_order": {"agree": 3, "disagree": 0}, "mean_difference": -0.5, "mean_absolute_difference_as_percent_of_the_mean_size": 0.7, "mean_absolute_difference_in_changes_between_members_as_percent_of_their_mean_size": 3.5}, "LDA against r²SCAN+rVV10": {"on_each_member's_sign": {"agree": 3, "disagree": 0}, "on_each_pair's_order": {"agree": 3, "disagree": 0}, "mean_difference": -1.2, "mean_absolute_difference_as_percent_of_the_mean_size": 1.7, "mean_absolute_difference_in_changes_between_members_as_percent_of_their_mean_size": 15.8}}}]}